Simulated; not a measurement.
{"formula": "RhSeF", "space_group": "C2/m", "property": "phonon spectrum", "method": {"name": "harmonic phonons by finite displacements in r²SCAN+rVV10", "program": "The DFT code for the forces and phonopy 4.13 for the interpolation, with our own scripts for the force constants and sums", "known_error": "In our tests of r²SCAN on insulators without moments, the highest optical frequency at Γ, without any longitudinal shift, was typically 1.3% from the measured one (91 crystals) and the entropy at 298 K 1.2% (62), with nine in ten within about 6 and 4%, but one soft polar mode was 30% too low."}, "notes": ["The force constants are from frozen waves at 6 distinct wavevectors, on a superlattice that is at least 6 Å across.", "The LO–TO splitting is from Born charges and ε∞ found by perturbation theory with r²SCAN.", "The optical frequencies at Γ are without the shift of the longitudinal modes.", "The sums over the modes are given whether or not the crystal survives to each temperature, and leave out anharmonicity and thermal expansion.", "An instability between the calculated wavevectors could be missed, as could a weak one to a uniform strain.", "The Debye temperature is that of a Debye spectrum with the same mean frequency, and can lie far from the usual one, which rests on the sound waves.", "The dispersion's lines are in the reciprocal axes of the conventional cell, and run from Γ up to the wave that doubles the primitive cell. A point with * is interpolated, which is least sure for the lowest branches, and can make a real mode imaginary. At ζ = 0 the longitudinal modes have their shift for that direction. On a superlattice under 10 Å across, a low mode with * can be off by half or more, as one was in our test of HfVGe.", "Wavevectors q are in the reciprocal axes of the conventional cell."], "caution": "Some of these results are doubtful; see the notes after them.", "values": {"has_imaginary_modes": false, "highest_frequency_cm-1": 407, "optical_frequencies_at_gamma_cm-1": [103, 139, 208, 218, 221, 236, 240, 272, 274, 277, 280, 310, 323, 329, 330], "highest_longitudinal_frequency_at_gamma_cm-1": 407, "frequencies_at_zone_boundary_cm-1": {"q = (1, 0, 0)": [28, 37, 54, 101, 141, 205, 214, 222, 234, 239, 269, 272, 284, 289, 307, 327, 339, 340], "q = (1, 0, 1/2)": [32, 52, 60, 89, 103, 152, 228, 229, 245, 255, 270, 271, 284, 285, 308, 321, 329, 380], "q = (0, 0, 1/2)": [59, 67, 67, 102, 102, 158, 222, 231, 247, 254, 270, 275, 283, 292, 303, 325, 335, 400], "q = (1/2, 1/2, 0)": [89, 101, 140, 142, 166, 175, 230, 235, 241, 243, 261, 262, 281, 282, 301, 309, 331, 331], "q = (1/2, 1/2, 1/2)": [106, 115, 128, 131, 192, 195, 214, 217, 246, 248, 255, 255, 278, 281, 300, 309, 324, 326]}, "dispersion_cm-1": {"(ζ, 0, 0)": {"ζ = 0": [0, 0, 0, 103, 139, 208, 218, 228, 236, 240, 272, 274, 277, 280, 310, 328, 329, 334], "ζ = 1/4*": [10, 14, 20, 103, 139, 208, 217, 227, 236, 239, 271, 276, 277, 282, 310, 328, 332, 334], "ζ = 1/2*": [19, 26, 38, 102, 140, 207, 216, 225, 235, 239, 270, 275, 279, 285, 309, 328, 334, 336], "ζ = 3/4*": [25, 34, 50, 101, 140, 206, 215, 223, 234, 239, 269, 273, 283, 288, 308, 327, 337, 339], "ζ = 1": [28, 37, 54, 101, 141, 205, 214, 222, 234, 239, 269, 272, 284, 289, 307, 327, 339, 340]}, "(0, ζ, 0)": {"ζ = 0": [0, 0, 0, 103, 139, 208, 221, 236, 240, 260, 272, 274, 277, 301, 310, 323, 329, 330], "ζ = 1/4*": [43, 74, 108, 118, 168, 195, 224, 236, 237, 244, 264, 268, 281, 300, 301, 314, 328, 331], "ζ = 1/2*": [95, 95, 141, 141, 167, 174, 232, 232, 242, 243, 259, 264, 280, 283, 304, 306, 330, 332], "ζ = 3/4*": [50, 74, 105, 112, 167, 191, 228, 230, 238, 244, 273, 273, 278, 294, 305, 317, 327, 330], "ζ = 1": [28, 37, 54, 101, 141, 205, 214, 222, 234, 239, 269, 272, 284, 289, 307, 327, 339, 340]}, "(0, 0, ζ)": {"ζ = 0": [0, 0, 0, 103, 139, 208, 218, 222, 236, 240, 272, 274, 280, 293, 310, 324, 329, 394], "ζ = 1/8*": [15, 20, 30, 100, 134, 202, 218, 222, 238, 245, 272, 274, 282, 290, 308, 325, 330, 395], "ζ = 1/4*": [30, 40, 60, 92, 123, 187, 220, 225, 242, 252, 273, 275, 284, 286, 305, 326, 332, 397], "ζ = 3/8*": [46, 58, 79, 89, 110, 169, 221, 229, 246, 254, 271, 275, 282, 290, 303, 326, 334, 399], "ζ = 1/2": [59, 67, 67, 102, 102, 158, 222, 231, 247, 254, 270, 275, 283, 292, 303, 325, 335, 400]}}, "density_of_states": {"bin_width_cm-1": 25, "percent_of_modes": [0, 3, 4, 6, 7, 4, 4, 5, 7, 14, 11, 13, 12, 9, 1, 0, 0]}, "mean_frequency_cm-1": 224, "mean_frequency_by_element_cm-1": {"Rh": 202, "Se": 198, "F": 271}, "debye_temperature_of_the_mean_frequency_K": 430, "widest_gap_cm-1": 0, "zero_point_energy_meV_per_atom": 41.6, "vibrational_free_energy_meV_per_atom": {"50 K": 41, "100 K": 39, "200 K": 25, "298 K": 1, "600 K": -112, "1000 K": -322}, "vibrational_entropy_J_per_K_mol_atoms": {"50 K": 2.4, "100 K": 7.6, "200 K": 18.8, "298 K": 27.3, "600 K": 43.7, "1000 K": 56.2}, "isochoric_heat_capacity_J_per_K_mol_atoms": {"50 K": 4.3, "100 K": 11.7, "200 K": 19.8, "298 K": 22.4, "600 K": 24.3, "1000 K": 24.7}, "isochoric_specific_heat_at_298_K_J_per_g_K": 0.334, "mean_on_site_force_constant_N_per_m": {"Rh": 305, "Se": 212, "F": 87}, "rms_displacement_along_one_axis_at_298_K_Å": {"Rh": 0.086, "Se": 0.09, "F": 0.107}, "rms_displacement_along_one_axis_at_0_K_Å": {"Rh": 0.035, "Se": 0.038, "F": 0.061}, "rms_displacement_by_axis_at_298_K_Å": {"Rh": {"a": 0.103, "b": 0.07, "c": 0.072}, "Se": {"a": 0.1, "b": 0.078, "c": 0.087}, "F": {"a": 0.12, "b": 0.102, "c": 0.098}}}, "structure": {"cell": {"a": 11.767, "b": 3.403, "c": 6.071, "beta": 124.5}, "sites": [["Rh", "4i", 0.2513, 0, 0.2438], ["Se", "4i", 0.1229, 0, 0.4379], ["F", "4i", 0.3564, 0, 0.0433]], "relaxed_in": "r²SCAN+rVV10", "starting_structure": "a calculated one, made by putting other elements into a structure from the Materials Project or the Crystallography Open Database and relaxing it with the learned potential PET-OMat"}, "ground_state": {"method": "r²SCAN+rVV10", "program": "dft", "energy_above_hull_meV_per_atom": 27, "magnetic_order": "none"}, "notes_on_the_results": {"notes": ["The zone's boundary is listed only where a wave doubles the cell. The softest mode there has 53% of its kinetic energy on Rh and 38% on Se, and moves the atoms mostly along c.", "The spectrum has no gap wider than 6 cm⁻¹.", "The displacements are rough, since they rest on long waves that slide layers, chains or molecules past one another.", "The remaining notes are on the crystal's structure and ground state.", "The crystal lies 27 meV per atom above another structure of this formula, one from OQMD in space group P3m1.", "In our tests on compounds of Rh, Ir, Pd, Pt or Au with oxygen or a halogen, so narrow a gap in r²SCAN+rVV10 was typically 45 to 65% narrower than HSE06's, which may itself be too wide."]}, "run_times": {"this_property": ["r²SCAN+rVV10 single point (6 atoms, 576 k-points): 14 s on 4 vCPUs (Intel Xeon).", "r²SCAN+rVV10 single point, 48 runs: from 12 s (6 atoms, 576 k-points) to 55 s (12 atoms, 288 k-points) on 16 vCPUs (Intel Xeon), summing to 25 min.", "r²SCAN DFPT permittivity and Born charges with their ground state (6 atoms, 225 k-points, further k-points of its own for the field's response): 17 s on 16 vCPUs (AMD EPYC).", "phonopy, phonon spectrum and thermal properties from given force constants (6 atoms): 3 s on 4 vCPUs (AMD EPYC).", "phonopy, phonon density of states from given force constants (6 atoms): 3 s on 4 vCPUs (AMD EPYC).", "phonopy, phonon dispersion from given force constants (6 atoms): 2 s on 4 vCPUs (AMD EPYC).", "Together these used 6.8 vCPU-hours."]}}